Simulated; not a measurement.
{"formula": "C14H32Gd2O28", "space_group": "P-1", "property": "refractive index and optical absorption", "method": {"name": "r²SCAN+rVV10 by independent particles, moved to HSE06's gap, without excitons, local fields, phonons or spin–orbit coupling", "program": "dft", "known_error": "We have no test on magnets, and in our tests on 54 other crystals with direct gaps over 1.2 eV, it missed the refractive index measured below the gap by 3% on average."}, "notes": ["In a magnet one shift for all transitions is crude, and those within an ion's own shell, which colour many such crystals, are missing. r²SCAN+rVV10 misplaces the f levels of Gd, so the transitions from or to them are unreliable.", "Coordinates of k are in the reciprocal axes of the conventional cell.", "The remaining notes are on the crystal's structure and ground state.", "The gap in r²SCAN+rVV10 is typically 20 to 30% too narrow, by our tests.", "r²SCAN+rVV10 can choose the wrong magnetic order, or give one to a crystal that really has none."], "caution": "The crystal's structure or ground state is in some doubt; see the notes after the results.", "values": {"refractive_index_at_long_wavelengths": 1.6, "electronic_permittivity": 2.55, "refractive_index_at_589_nm": 1.61, "refractive_index_at_589_nm_by_polarisation": {"at 46° from a": 1.59, "at 45° from a": 1.6, "at 48° from c": 1.64}, "birefringence_at_long_wavelengths": 0.047, "birefringence_at_589_nm": 0.05, "abbe_number": 63, "onset_of_direct_absorption_at_1_per_μm_eV": 6.14, "onset_above_band_gap_eV": 0.44, "onset_of_direct_absorption_at_10_per_μm_eV": 6.72, "direct_absorption_at_589_nm_per_μm": 0, "efficiency_of_an_ideal_solar_cell_0.5_μm_thick_by_direct_absorption_percent": 0.0}, "structure": {"cell": {"a": 6.078, "b": 8.679, "c": 12.982, "alpha": 100.67, "beta": 101.69, "gamma": 96.91}, "sites": [["Gd", "2i", 0.2511, 0.2226, 0.224], ["H", "2i", 0.0613, 0.7514, 0.426], ["H", "2i", 0.1552, 0.64, 0.9976], ["H", "2i", 0.1173, 0.3554, 0.789], ["H", "2i", 0.1757, 0.1136, 0.6848], ["H", "2i", 0.1807, 0.9272, 0.3149], ["H", "2i", 0.1663, 0.3183, 0.4538], ["H", "2i", 0.2138, 0.5189, 0.0688], ["H", "2i", 0.2522, 0.9831, 0.5191], ["H", "2i", 0.3003, 0.591, 0.5005], ["H", "2i", 0.3697, 0.495, 0.7435], ["H", "2i", 0.2843, 0.4559, 0.8942], ["H", "2i", 0.3501, 0.758, 0.8579], ["H", "2i", 0.366, 0.2231, 0.8741], ["H", "2i", 0.4232, 0.3087, 0.6027], ["H", "2i", 0.46, 0.2082, 0.0306], ["H", "2i", 0.4656, 0.8965, 0.1112], ["C", "2i", 0.0511, 0.9297, 0.0185], ["C", "2i", 0.0795, 0.9527, 0.5302], ["C", "2i", 0.0906, 0.991, 0.6508], ["C", "2i", 0.2324, 0.8842, 0.7073], ["C", "2i", 0.2488, 0.5952, 0.2896], ["C", "2i", 0.3964, 0.5109, 0.4591], ["C", "2i", 0.4653, 0.576, 0.3668], ["O", "2i", -0.0023, 0.7979, 0.9534], ["O", "2i", 0, 0.2134, 0.5105], ["O", "2i", 0.1313, 0.0305, 0.3292], ["O", "2i", 0.1354, 0.7967, 0.7577], ["O", "2i", 0.158, 0.7165, 0.313], ["O", "2i", 0.1686, 0.4847, 0.2085], ["O", "2i", 0.1809, 0.9588, 0.1108], ["O", "2i", 0.2573, 0.5639, 0.0116], ["O", "2i", 0.2607, 0.3607, 0.4086], ["O", "2i", 0.2793, 0.3867, 0.8231], ["O", "2i", 0.3893, 0.1275, 0.9027], ["O", "2i", 0.4267, 0.5399, 0.6862], ["O", "2i", 0.4349, 0.8915, 0.6988], ["O", "2i", 0.4948, 0.2547, 0.1095]], "relaxed_in": "r²SCAN+rVV10", "starting_structure": "a measured one from the Crystallography Open Database"}, "ground_state": {"method": "r²SCAN+rVV10", "program": "dft", "energy_above_hull_meV_per_atom": 91, "magnetic_order": "ferromagnetic", "kind_of_order_is_decided_in_this_method": false}, "notes_on_the_results": {"notes": ["Every transition is moved up by 1.37 eV, which makes the least direct gap 5.74 eV, as in HSE06. The band gap in HSE06 is 5.69 eV, and without a phonon or the flip of a spin nothing is absorbed between the two.", "The transition across r²SCAN+rVV10's least direct gap, at the zone-boundary point k = (0.5, −0.5, 0), is forbidden or nearly so: its Kane energy 2|p|²/m is under 0.01 eV. The first transition at that point whose mean Kane energy is 1 eV or more lies 1.24 eV higher.", "Direct absorption that is under 1 per μm, but can still matter in a thick piece, begins at the least direct gap of 5.74 eV.", "Some polarisation reaches 1 per μm at 6.08 eV, and at 6.46 eV all of them do, a spread of 0.37 eV. The first polarisation lies at 60° from c and the last at 29° from a, 77° apart.", "Up to 13 eV, the mean ε₂, smoothed by 0.1 eV, has peaks of 1.7 at 8.2 eV, 1.7 at 9.7 eV and 2.1 at 11.0 eV.", "The onsets share the error of HSE06's gap. In our tests on crystals other than halides to which it gave 4 to 6 eV, HSE06 missed 14 measured band gaps by 0.4 eV on average, nearly always too narrow, and 28 edges of absorption by as much, either way.", "The remaining notes are on the crystal's structure and ground state.", "The magnetic order is undecided, since the lowest states are too close to rank with confidence."]}, "run_times": {"this_property": ["HSE06 single point with band energies (76 atoms, 12 k-points, bands at 7 k-points, spin-polarised): 82 s on 32 vCPUs (AMD EPYC).", "r²SCAN+rVV10 single point with independent-particle optics (76 atoms, 72 k-points, 36-point k-mesh for the optics, 345 bands, k·p interpolation between the k-points, spin-polarised): 3.2 min on 16 vCPUs (AMD EPYC).", "r²SCAN+rVV10 single point with independent-particle optics (76 atoms, 72 k-points, 1 k-point for the optics, 133 empty bands, spin-polarised): 3.8 min on 16 vCPUs (AMD EPYC).", "Together these used 2.6 vCPU-hours."]}}